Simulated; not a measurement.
{"formula": "FeSi", "space_group": "Pm-3m", "property": "orbital make-up of the electronic states", "method": {"name": "r²SCAN, with Löwdin's projections of the states", "program": "our DFT code", "known_error": "In our tests on 61 crystals, our DFT code and VASP agreed within 0.05 eV on a centre and 1 point on a share nine times in ten, but another choice of orbitals often changes a share by 10 to 60% of itself, and typically moves a centre by 0.1 eV, or by 0.3 for an early metal's d and 0.7 for a metal's p."}, "notes": ["Our DFT code projects the states on free atoms' orbitals, made orthogonal by Löwdin's method, and our own script averages over energy, so counts and shares are approximate.", "A shell's centre is the mean energy of the middle 80% of its filled states, over all its element's atoms, and its marks are the means around their 10% and 90% points. Its count includes its share of the bonds, so a formally empty shell has one too.", "Energies are from the Fermi level, and states are counted down to −12 eV, or −17 for Si 3p. A shell may have gaps between its marks, so its centre is a mean and needn't be a level. Weight in a distant band can pull a mark far out, and the centre too.", "Densities of states are of both spins, and are converged to about 5%, except beside narrow peaks and in dips. Those at the Fermi level are averaged over about 0.1 eV, so beside a steep edge they take in its tail.", "The rest of the states lies in shells that aren't named, such as most elements' outer s, or in no orbital, as between the atoms. Most metals' empty p shells aren't projected on, so their neighbours' counts and shares take in part of that weight.", "The remaining notes are on the crystal's structure and ground state.", "r²SCAN puts the magnetic metals Cr, Fe and Co too low in energy beside many of their compounds, so one that has been made can seem unstable, most of all where that element is among its competing phases."], "caution": "Some of these results are doubtful; see the notes after them.", "structure": {"cell": {"a": 2.727}, "sites": [["Fe", "1a", 0, 0, 0], ["Si", "1b", 0.5, 0.5, 0.5]], "relaxed_in": "r²SCAN", "starting_structure": "a calculated one from the Materials Cloud three-dimensional crystals database, as copied in the data set Massive Atomic Diversity"}, "values": {"filled_shells": {"Fe 3d": {"electrons_per_atom": 7.2, "centre_eV": -2.89, "lower_mark_eV": -6.1, "upper_mark_eV": -1.5}, "Si 3p": {"electrons_per_atom": 2.8, "centre_eV": -6.42, "lower_mark_eV": -10.9, "upper_mark_eV": -2.8}}, "states_at_the_fermi_level_per_eV_per_atom": 0.13, "mean_states_per_eV_per_atom_in_ranges_from_the_fermi_level": {"−1.5 to 0 eV": 0.26, "−0.3 to 0 eV": 0.059, "0 to 0.3 eV": 0.72, "0 to 1.5 eV": 0.66}, "shares_at_the_fermi_level_percent": {"Fe 3d": 91, "Si 3p": 4, "the rest": 5}, "states_at_the_fermi_level_per_eV_per_atom_of_its_element": {"Fe 3d": 0.24, "Si 3p": 0.01}}, "ground_state": {"method": "r²SCAN", "program": "our DFT code", "energy_above_hull_meV_per_atom": 6, "magnetic_order": "none"}, "notes_on_the_results": {"notes": ["Averaged over about 0.1 eV, the curve that gives the ranges' means has 0.231 at its own Fermi level, so the figures at the Fermi level depend much on how the states are smeared and sampled.", "Within 1.5 eV of the Fermi level the density of states, per eV and atom and averaged over about 0.1 eV, is highest (1.83) at +0.35 eV. It stays above half of that from +0.18 to +0.53 eV. Within 1.5 eV of the Fermi level it is lowest (0.064) at −0.15 eV.", "The remaining notes are on the crystal's structure and ground state.", "The crystal lies 6 meV per atom above another structure of this formula, one from the Materials Project in space group P2_13."]}, "run_times": {"this_property": ["Our DFT code, r²SCAN single point with density of states (2 atoms, 13×13×13 k-mesh, 24×24×24 k-mesh for the density of states): 3 s on 4 vCPUs (AMD EPYC)."]}}